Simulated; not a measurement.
{"formula": "PtIn", "space_group": "P6_3/mmc", "property": "optical response and colour of a metal", "method": {"name": "r²SCAN", "program": "dft", "known_error": "In our tests on 21 metals, its reflectance near 633 nm missed the measured one by 4 percentage points in the median, but by 19 to 28 in copper, TiN and AuAl₂, and in an earlier test by 38 in VN."}, "notes": ["The spectrum is that of independent particles, without local fields or spin–orbit coupling. The free electrons' damping isn't calculated, but taken as 0.1 eV. The transitions between bands are smeared by 0.1 eV, and their lifetimes, which would smooth peaks and dips, are left out.", "A reflectance is a flat surface's at normal incidence, and the colour is that of its mirror reflection in daylight. They and ε are means over polarisations. The film is free-standing and has that mean ε, and the sunlight is AM1.5G. The sphere is far smaller than the wavelength, and a value for a range is a mean over photon energy. The dip is the lowest clear local minimum from 390 to 750 nm, and its place is only rough.", "The lowest plasmon is taken as the first energy at which ε₁ rises through zero with an ε₂ under 2, or under 5 if that zero is sharp. The strongest peak of energy loss can lie far higher. Over 8 eV ε₁ often grazes zero, so the plasmon can be many eV wide, and another zero could have counted. Its energy hasn't been tested against measurement."], "values": {"unscreened_plasma_energy_of_free_electrons_eV": 6.76, "least_unscreened_plasma_energy_over_polarisations_eV": 5.28, "polarisation_of_plasmon_and_onset": "across c", "lowest_plasmon_eV": 11.63, "interband_onset_eV": null, "reflectance_percent": {"450 nm": 47, "550 nm": 53, "633 nm": 57, "650 nm": 58}, "permittivity_at_633_nm": {"ε1": -4.4, "ε2": 14}, "dip_in_reflectance": {"wavelength_nm": 470, "reflectance_percent": 47}, "interband_ε2": {"0.5 eV": 12, "0.75 eV": 7.9, "1 eV": 8.4, "1.25 eV": 11, "1.5 eV": 18, "2 eV": 14, "3 eV": 12, "5 eV": 7.2}, "plasmonic_quality_−ε1/ε2_at_633_nm": 0.31, "colour_CIELAB": {"L*": 78, "a*": 1, "b*": 6, "C*": 6}, "sunlight_absorbed_by_an_opaque_piece_percent": 37, "daylight_through_a_10_nm_film_percent": 31, "width_of_hyperbolic_range_eV": 0.0, "absorption_of_a_small_sphere_in_water_um2_per_um3": {"400 to 700 nm": 18, "700 to 1350 nm": 7.0}, "mean_interband_ε2_from_800_to_2500_nm": 11}, "structure": {"cell": {"a": 4.104, "c": 5.576}, "sites": [["Pt", "2a", 0, 0, 0], ["In", "2c", "1/3", "2/3", 0.25]], "relaxed_in": "r²SCAN", "starting_structure": "a calculated one from the Open Quantum Materials Database"}, "ground_state": {"method": "r²SCAN", "program": "dft", "energy_above_hull_meV_per_atom": 0, "magnetic_order": "none"}, "notes_on_the_results": {"notes": ["The free electrons' plasma energy is 6.76 eV (7.4 across c and 5.3 along c). The plasmon is given for light polarised across c, where the crystal conducts best. That polarisation's ε₁ first rises through zero at 8.09 eV, but with an ε₂ of 2.4 that is too damped to count as a plasmon. With such a loss a zero counts only if its width is under a fifth of its energy, and this one's width is 5.36 eV. The lowest zero that is sharp, or has little loss, is the plasmon at 11.63 eV.", "Up to 8 eV, the mean ε₂ of the transitions between bands has a local peak of 18 at 1.6 eV. For light polarised across c, the ε₂ of the transitions between bands is already over 1 at 0.3 eV, the lowest energy that is looked at, so no onset is given. A clear window, in which it stays under 1 just above the plasmon, is looked for only where the plasmon lies under 5 eV.", "At 633 nm, by axis, ε is −8.3 + 14i across c and 3.6 + 15i along c. Depending on the polarisation, it reflects 63% across c and 45% along c, a contrast of 17 points by the unrounded values.", "Between 0.5 and 5 eV, a small sphere of it in water absorbs with its most prominent peak at 1.43 eV, where its cross-section for each volume is 11 μm² per μm³ and ε is −3.0 + 7.8i for the polarisation that absorbs most. By 5 eV that cross-section has risen further, to 78. The sphere's plasmon needs ε₁ near −3.5 and a small ε₂.", "From 2.47 eV to 4.57 eV, ε₁ is negative for one polarisation and positive for another, and that is the widest of several such stretches. But to count as hyperbolic it has to be larger in size than ε₂ in both, and no such range is 0.05 eV wide. Within that stretch it comes nearest at 3.36 eV, where ε is −6.8 + 8.6i across c and 6.5 + 8.9i along c."]}, "run_times": {"this_property": ["r²SCAN single point with independent-particle optics (4 atoms, 968 k-points, 66 bands, k·p interpolation between the k-points): 32 s on 4 vCPUs (AMD EPYC)."]}}